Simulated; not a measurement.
{"formula": "V8C7", "space_group": "P4_332", "property": "dilute substitutional solute", "of": {"solute": "Sn"}, "method": {"name": "r²SCAN supercell, relaxed in a fixed cell and corrected for its strain", "program": "dft", "known_error": "In pure non-magnetic metals, plain r²SCAN missed 22 measured heats of solution by 0.13 eV on average and up to 0.5, 32 changes of volume by 0.6 Å³ and up to 3.8, with transition metals' the worst, and 18 bindings with a vacancy by 0.07 eV and up to 0.2, and all three heats at saturation were 0.3 to 0.7 eV too high; no compound was checked."}, "notes": ["One atom of Sn took the place of one of V or C in a supercell of 60 atoms that repeats every 8.3 Å, and the atoms were relaxed in the fixed cell. Each of five unlike sites was calculated.", "An element's sites are numbered in the order in which the structure lists them."], "caution": "Some of these results are doubtful; see the notes after them.", "structure": {"cell": {"a": 8.3}, "sites": [["V", "8c", 0.3783, 0.3783, 0.3783], ["V", "24e", 0.1051, 0.1312, 0.8779], ["C", "4a", 0.125, 0.125, 0.125], ["C", "12d", 0.125, 0.3742, 0.8758], ["C", "12d", 0.125, 0.6293, 0.6207]], "relaxed_in": "r²SCAN", "starting_structure": "a calculated one from the Materials Project"}, "values": {"replaces": "V", "site": ["V", "24e", 0.1051, 0.1312, 0.8779], "heat_of_solution_from_its_element_eV": 4.87, "chemical_potential_of_the_replaced_atom_for_that_heat_from_its_element_eV": -1.21, "heat_of_solution_at_saturation_eV": 4.87, "change_of_volume_Å3_per_solute_atom": 6.3}, "ground_state": {"method": "r²SCAN", "program": "dft", "energy_above_hull_meV_per_atom": 3, "magnetic_order": "none"}, "notes_on_the_results": {"notes": ["Its heat of solution on V2 is 4.87 eV, counted from grey Sn (space group Fd-3m). That is for the growth of the host that favours the solute most, with a chemical potential, counted from the element at 0 K, of −1.21 eV for V, in equilibrium with elemental C and solid V₆C₅ from the Materials Project. The heat would be 5.95 eV on V1, 7.90 eV on C3, 8.45 eV on C2 and 8.46 eV on C1, in the growth that favours each. None of the compounds of Sn that were calculated would form first in that growth, so the heat at saturation is the same. The higher the heat at saturation, the less dissolves. r²SCAN puts grey tin about 0.1 eV too low beside the metal, which raises a heat that is counted from it.", "With the Sn on V2, relaxing moves the nearest atoms: 5 C by 0.06 Å outwards on average. The Sn ends 0.67 Å off the site, and as nearest neighbours has 5 C at 2.17 to 2.59 Å. By the cell's stress and the host's bulk modulus, each atom of Sn would swell the crystal by 6.3 Å³, or 66% of a mean atom's volume. For the fixed cell's strain, 0.04 eV has been taken off its energy there. For a large misfit, larger cells changed the heats by up to 0.2 eV in our three tests, and may change them by more. This state has no moments, and no run started with one on the solute.", "On V1 the Sn would change the volume by +9.0 Å³, and has 6 C at 2.14 to 2.21 Å. On C3 it would change the volume by +15.0 Å³, and has 6 V at 2.33 to 2.53 Å and 2 C at 2.51 Å. On C2 it would change the volume by +20.0 Å³, and has 6 V at 2.30 to 2.36 Å. On C1 it would change the volume by +20.5 Å³, and has 6 V at 2.33 Å.", "No site between the atoms was calculated. Each cell was relaxed again after the Sn had been pushed 0.3 Å off its place, so that no symmetry could hold it. That lowered the cell's energy by 0.17 eV for the lone Sn on C3, and the results above are for that form. A lower form may still have been missed. Zero-point motion and the entropy of vibrations are left out."]}, "run_times": {"this_property": ["Choice of a supercell: 2 s on 16 vCPUs (AMD EPYC).", "r²SCAN single point (60 atoms, 256 k-points): 39 s on 16 vCPUs (AMD EPYC).", "r²SCAN single point, 14 runs (60 atoms): from 28 s (256 k-points) to 4.4 min (256 k-points, spin-polarised) on 16 vCPUs (AMD EPYC), summing to 22 min.", "r²SCAN relaxation in a fixed cell, 18 runs (60 atoms, 32 k-points): from 21 s (5 steps) to 5.1 min (spin-polarised, 9 steps) on 16 vCPUs (AMD EPYC), summing to 23 min.", "Together these used 12 vCPU-hours.", "Its runs, timed or not, include those on the perfect crystal, but not any shared ones behind its elements' energies and its competing phases."]}}